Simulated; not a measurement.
{"formula": "TlBiS2", "space_group": "R-3m", "property": "spin–orbit splittings at the band edges", "method": {"name": "r²SCAN with spin–orbit coupling", "program": "dft", "known_error": "In our tests on 11 semiconductors with no atom heavier than tellurium, r²SCAN's split-off energies were typically 5% under the measured ones (in Carrier and Wei, arXiv:cond-mat/0403409), while its gaps are usually too narrow, and its spin splittings have had only one test against measurement (Sakano et al., arXiv:1205.3005)."}, "notes": ["The bands, and so the gap, were made self-consistent with spin–orbit coupling, with no atom moved.", "The crystal has an inversion, which with time reversal keeps every level twofold, so no band's spins are split.", "The remaining notes are on the crystal's structure and ground state.", "The ground state's two gaps alone don't show whether spin–orbit coupling has inverted the bands.", "Without spin–orbit coupling, the gap in r²SCAN+rVV10 of a compound of Pb, Bi or Po can be far wider than the real one, as it is in PbTe and Bi₂Te₃.", "With spin–orbit coupling a gap in r²SCAN+rVV10 is usually too narrow, unless the bands are inverted, so it needn't be nearer the real one than the gap without."], "caution": "Some of these results are doubtful; see the notes after them.", "values": {"r²SCAN_gap_without_the_coupling_eV": 0.64, "r²SCAN_gap_with_the_coupling_eV": 0.11, "valence_top_at": "Γ", "conduction_bottom_at": "Γ", "valence_spin_splitting_meV": 0, "valence_spin_splitting_coefficient_α_eV_Å": 0, "conduction_spin_splitting_meV": 0, "conduction_spin_splitting_coefficient_α_eV_Å": 0}, "measured": ["Measured: band gap 0.4 eV."], "structure": {"cell": {"a": 4.095, "c": 22.098}, "sites": [["Tl", "3a", 0, 0, 0], ["Bi", "3b", 0, 0, 0.5], ["S", "6c", 0, 0, 0.2376]], "relaxed_in": "r²SCAN+rVV10", "starting_structure": "a measured one from the Crystallography Open Database"}, "ground_state": {"method": "r²SCAN+rVV10", "program": "dft", "energy_above_hull_meV_per_atom": 0, "magnetic_order": "none"}, "notes_on_the_results": {"notes": ["In so narrow a gap the coupling may have inverted the bands, which this calculation doesn't check.", "Without the coupling, neither edge is a threefold level that lies clear of the other bands, so no split-off energy is given."]}, "run_times": {"this_property": ["r²SCAN single point, 2 runs (4 atoms): 3 s (100 k-points) and 3 s (392 k-points) on 4 vCPUs (AMD EPYC).", "r²SCAN single point with band energies, 2 runs (4 atoms, 256 k-points): 3 s (bands at 14 k-points) and 5 s (bands at 150 k-points) on 4 vCPUs (AMD EPYC).", "r²SCAN+SOC single point with band energies (4 atoms, 196 k-points, with a search for the band edges over many further k-points): 6 s on 16 vCPUs (Intel Xeon).", "Together these used 2.5 vCPU-minutes."]}}